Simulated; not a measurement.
{"film": "amorphous Ga–Zn oxide (Ga:Zn = 2:1)", "defect": "one added H", "method": "Plane-wave PAW DFT in VASP 6.6.1, with the potentials In_d, Ga_d_GW, Zn, O and H, at 450 eV, in a periodic amorphous cell of about 72 metal atoms, made self-consistent at the one k-point (¼, ¼, ¼). Each run begins with a rough one in PBEsol, which in a charged cell gives a BRMIX warning, as it starts from neutral atoms. Every run is a single point at a structure that r²SCAN relaxed in our DFT code, in a cell that a learned potential had quenched. A defect's structure is a minimum from a search about one site. It needn't be the lowest there, nor its charge the stable one. The cell has one defect for about 100 O, and a uniform background cancels any charge. Its O are matched to the perfect film's by the least movement, which also names any vacant site, and a distance from the defect is from the nearest of that site and its H. r²SCAN and LAK are meta-GGAs, and HSE06 is a screened hybrid. A quadrupole coupling, as NMR sees it, is C_Q = eQV_zz/h, where V_zz is the largest principal value in size of the electric field gradient at the nucleus, with the atoms at rest and no spin. η is that tensor's asymmetry, from 0 to 1, and near 1 the sign of C_Q means little. Q is 2.85783 for ²H, −25.58 for ¹⁷O, 772 for ¹¹⁵In, 107 for ⁷¹Ga and 122 for ⁶⁷Zn, in mb (Pyykkö, Mol. Phys. 116, 1328, 2018), the last good to 8%. The cores are frozen, so their polarisation is left out. The atoms described are any H, any hydroxyl's O, the nearest metal to any H on metal and, where electrons are trapped, the nearby metal or pair of metals whose spheres gain most s electrons in r²SCAN. Beside an H, those must also match the metals that hold the electrons in our DFT code. If that leaves no O or no metal, the most changed one is added, which is that within 4 Å whose 1s level the defect moves most, up or down. In, Ga and Zn count as bonded to O within 2.65, 2.35 and 2.5 Å, and to H within 2.45, 2.2 and 2.25, and H to O within 1.3.", "film's_making": "The film is modelled by 8 cubic, periodic and stoichiometric cells of 168 atoms, with no surface and no hydrogen of their own. A learned potential cooled each from a melt, at 10 K/ps from 1,900 to 700 K, at no pressure. r²SCAN relaxed the cells to zero pressure, though a cube keeps a shear stress of about 1 GPa, and aged them: it put a vacancy (neutral, and +2) or a proton at each O, or a hydride beside each metal atom, relaxed, undid that and relaxed again, and kept any form that was over 0.04 eV lower with no O–O or metal–metal bond. A wider search can still find lower ones. A sputtered or ALD film isn't made so, and its structure may differ.", "known_errors": "Against PySCF's r²SCAN with all electrons in 11 small molecules, the gradients at In, Ga and Zn were on average 10 to 12% too small with the usual potentials, and 2 to 4% with semicore ones, which free the next s and p shells. With either they were about 4% too small at O, and 3% too large at H. In four cells of amorphous InGaZnO₄, semicore potentials raised In's by 10%, Ga's by 9% and Zn's by 4%. No value here is corrected for that. In five defects' cells with the usual potentials, a cutoff of 600 eV or four k-points moved an element's in r²SCAN by under 1% on average. No larger cell was tried, and no second code has repeated a film.", "lab_check": "Against seven measured couplings of Zn, Ga and O in crystalline oxides and hydroxides, r²SCAN's median miss was 20%, which misses our bar of 15%, LAK's 20% and HSE06's 18%. r²SCAN's were 20 to 26% too small at three Ga, 43% at the one Zn, and up to 17% too large at three O. With semicore potentials, which we tried afterwards, its median miss was 18%. We found none at In or H, or in a film.", "series": "Quadrupole couplings: added H atoms in amorphous Ga–Zn oxide (Ga:Zn = 2:1)", "cell": {"name": "cell 3, site 93", "atoms_with_no_defect": "Ga48 Zn24 O96", "side_Å": 12.69, "film's_density_g/cm³": 5.08}, "charge": "−1", "hydrogen_is": "H on metal", "atoms_within_4_Å_of_the_defect_or_described_below,_by_their_numbers_in_this_cell,_xyz_in_Å": "H 168: 0.00 0.00 0.00; Ga 21: 1.63 -0.26 0.22; Zn 49: -1.71 -0.35 -0.15; Ga 28: 0.05 1.74 -1.41; O 143: 1.75 1.05 -1.32; O 164: -1.34 0.62 -1.94; O 111: 1.16 -1.45 1.67; O 122: -1.69 -0.41 1.80; O 142: -0.66 2.56 0.10; O 93: 1.53 1.21 1.83; O 157: 1.88 -1.61 -1.19; O 113: -1.80 -2.27 -0.58; Zn 65: -0.69 -2.06 2.07; Ga 40: 0.33 2.59 1.63; Zn 70: 1.97 -0.48 -2.78; Zn 60: 1.09 -0.23 3.32; O 77: -3.57 0.31 -0.60; O 146: 3.60 -0.47 0.41; Ga 41: -0.85 -3.09 -1.93; Zn 57: -1.01 -0.35 -3.66; Ga 13: -2.37 0.80 2.90; O 145: -0.13 -2.08 -3.30; O 90: -1.17 2.39 2.91", "about_this_form": ["This form came from a search for H on metal, which usually isn't the lowest at this charge: in r²SCAN a hydroxyl beside a metal–metal bond is often lower."], "nuclei": [{"nucleus": "²H of atom 168", "is": "an H on metal", "neighbours_(and_how_many_O_each_metal_has)": "Ga at 1.67 Å (5 O), Zn at 1.75 Å (4 O); nearest O at 2.42 and 2.44 Å", "C_Q_MHz": {"r²SCAN": 0.079, "LAK": 0.082, "HSE06": 0.083}, "η": {"r²SCAN": 0.24, "LAK": 0.25, "HSE06": 0.23}}, {"nucleus": "¹⁷O of atom 113", "is": "the most changed O within 4 Å", "neighbours_(and_how_many_O_each_metal_has)": "Ga at 1.85 Å (4 O), Zn at 1.91 Å (5 O), Zn at 1.96 Å (4 O)", "from_the_defect_Å": 2.95, "in_the_perfect_film": "Ga at 1.88 Å (4 O), Zn at 1.95 Å (5 O), Zn at 1.96 Å (4 O), Zn at 2.47 Å (6 O)", "moved_from_there_Å": 0.21, "in_the_perfect_film_in_r²SCAN": {"C_Q_MHz": 3.34, "η": 0.76}, "C_Q_MHz": {"r²SCAN": 4.45, "LAK": 4.14, "HSE06": 4.62}, "η": {"r²SCAN": 0.65, "LAK": 0.7, "HSE06": 0.64}}, {"nucleus": "⁷¹Ga of atom 21", "is": "the nearest metal to an H on metal", "neighbours": "O at 1.93, 1.97, 1.98, 2.02 and 2.19 Å; H at 1.67 Å; nearest metal Ga at 2.81 Å", "from_the_defect_Å": 1.67, "in_the_perfect_film": "O at 1.88, 1.90, 1.91, 1.98 and 2.03 Å; nearest metal Ga at 2.78 Å", "moved_from_there_Å": 0.24, "in_the_perfect_film_in_r²SCAN": {"C_Q_MHz": -13.5, "η": 0.92}, "C_Q_MHz": {"r²SCAN": 14.0, "LAK": 14.3, "HSE06": 14.3}, "η": {"r²SCAN": 0.41, "LAK": 0.42, "HSE06": 0.41}}], "other_atoms_within_4_Å": {"columns": "the atom (and its neighbours), its distance from the defect in Å, C_Q in MHz in the perfect film in r²SCAN, the same here in r²SCAN, LAK and HSE06, and η here in r²SCAN", "rows": ["Zn 49 (4 O and 1 H, was 4 O) 1.75 18.3 -9.2 -9.4 -9.7 0.46", "Ga 28 (4 O) 2.24 -10.1 -14.1 -14.2 -14.6 0.43", "O 143 (Ga2Zn2) 2.42 3.86 -2.89 -2.82 -2.99 0.37", "O 164 (Ga2Zn2) 2.44 -2.52 -3.41 -3.30 -3.56 0.32", "O 111 (Ga2Zn2) 2.49 2.91 1.69 1.52 1.84 0.72", "O 122 (GaZn2) 2.50 -4.50 4.90 -4.60 -5.06 0.99", "O 142 (Ga2Zn) 2.64 4.90 5.17 4.83 5.35 0.42", "O 93 (Ga2Zn2) 2.68 -2.53 -1.94 -1.84 -2.06 0.86", "O 157 (Ga2Zn) 2.75 3.71 3.57 3.36 3.65 0.35", "Zn 65 (5 O, was 6 O) 3.00 19.4 19.5 20.0 19.8 0.56", "Ga 40 (4 O) 3.08 18.1 20.9 21.0 21.7 0.52", "Zn 70 (4 O) 3.44 33.8 27.4 28.0 27.8 0.54", "Zn 60 (5 O) 3.50 18.2 23.0 23.6 23.2 0.81", "O 77 (Ga2Zn) 3.63 4.39 -4.54 -4.24 -4.75 0.95", "O 146 (Ga3) 3.65 3.75 4.07 -3.79 4.24 0.97", "Ga 41 (4 O) 3.74 -12.9 13.2 13.2 13.5 0.84", "Zn 57 (6 O) 3.82 12.0 9.2 9.4 9.4 0.49", "Ga 13 (4 O) 3.83 20.4 20.2 20.4 21.1 0.90", "O 145 (Ga2Zn) 3.90 -4.73 -4.58 -4.39 -4.72 0.94", "O 90 (Ga3) 3.95 3.37 3.71 3.57 3.81 0.29"]}, "run_times": ["r²SCAN ground state, with core levels and field gradients, in VASP, 2 runs (168 to 169 atoms): 542 to 660 s each on 16 vCPUs (Intel Xeon).", "LAK ground state, with core levels and field gradients, in VASP (169 atoms): 601 s on 16 vCPUs (Intel Xeon).", "HSE06 ground state, with core levels and field gradients, in VASP (169 atoms): 3,112 s on 16 vCPUs (Intel Xeon)."]}